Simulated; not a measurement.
{"formula": "ZnPdF6", "space_group": "R-3", "property": "point defect", "of": {"defect": "interstitial H"}, "method": {"name": "HSE06 supercell at one k-point, with the atoms held where r²SCAN left them after a search in PBEsol, and corrected for its size", "program": "VASP 6.6.1, with our DFT code for the band gap and the permittivities, and pydefect 0.10.1 for the correction"}, "notes": ["Charges from +1 to −1 were calculated, in a supercell of 64 atoms whose images lie 9.9 Å apart. There, at one mean-value k-point, away from Γ, VASP relaxed 13 defect structures with PBEsol, and then, with r²SCAN, the best at each charge that the defect held. A relaxation stops, often at its first step in the second functional, once it is predicted to gain under 4 meV more in the first or 8 meV in the second, and that gain is counted. One that runs out of steps may have up to 50 meV left. The size correction (after Kumagai and Oba) uses a static permittivity of 6.0 to 7.0 by axis.", "Only its likeliest places were calculated, so a lower one may have been missed.", "The remaining notes are on the crystal's structure and ground state.", "In our tests on compounds of Rh, Ir, Pd, Pt or Au with oxygen or a halogen, the gap in r²SCAN was typically 30 to 50% narrower than HSE06's, which may itself be too wide."], "caution": "Some of these results are doubtful; see the notes after them.", "structure": {"cell": {"a": 4.954, "c": 13.646}, "sites": [["Zn", "3a", 0, 0, 0], ["Pd", "3b", 0, 0, 0.5], ["F", "18f", 0.0102, 0.3594, 0.2485]], "relaxed_in": "r²SCAN", "starting_structure": "a measured one from the Crystallography Open Database"}, "values": {"stable_charges": null, "transition_levels": null}, "ground_state": {"method": "r²SCAN", "program": "our DFT code", "energy_above_hull_meV_per_atom": 0, "magnetic_order": "none"}, "notes_on_the_results": {"notes": ["VASP then ran HSE06 on three of the defect's structures and on the perfect cell, with the atoms held. Those are the states that were stable in r²SCAN or might become so, and the hybrid hasn't tested any other charge. The valence-band top is the perfect cell's highest level, moved by r²SCAN's step from its k-point to the true top, and the gap of 3.9 eV is HSE06's by our DFT code.", "Its levels in HSE06 aren't settled, since not every run finished soundly.", "Counting from the valence-band top, the study from r²SCAN's energies, in the same gap, has (+1/0) at 2.62 eV; (0/−1) at 3.13 eV.", "These further numbers aren't settled. By HSE06's own states, at +1 and −1, (+1/−1) lies 1.17 eV below the conduction-band bottom."], "on_the_method": {"known_error": "This sort of defect wasn't checked systematically, but donors' levels deeper than 0.1 eV were 0.3 eV from measured ones on average, and anion vacancies' 0.5 eV."}}, "run_times": {"this_property": ["Our DFT code, r²SCAN single point (8 atoms, 100 k-points): 5 s on 4 vCPUs (AMD EPYC).", "Our DFT code, HSE06 single point with band energies (8 atoms, 100 k-points, bands at 1 k-point): 22 s on 16 vCPUs (AMD EPYC).", "Our DFT code, r²SCAN single point with band energies (8 atoms, 6×6×6 k-mesh, bands at 4 k-points): 6 s on 4 vCPUs (AMD EPYC).", "Our DFT code, r²SCAN DFPT Γ-point phonons, permittivity and Born charges with their ground state (8 atoms, 196 k-points, further k-points of its own for the field's response): 17 s on 16 vCPUs (AMD EPYC).", "pydefect, finite-size charge corrections, 15 runs: 2 to 3 s each on 4 vCPUs, summing to 37 s.", "Its runs, timed or not, include those on the perfect crystal, and the semilocal search for the defect's structures."]}}